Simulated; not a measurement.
{"formula": "Cu2CdGeSe4", "space_group": "Pmn2_1", "property": "point defect", "of": {"defect": "Cu on Cd's site"}, "method": {"name": "DD-RSH-CAM supercell at one k-point, with the atoms held where r²SCAN left them after a search in PBEsol, and corrected for its size", "program": "VASP 6.6.1, with our DFT code for the band gap and the permittivities, and pydefect 0.10.1 for the correction"}, "notes": ["Charges from +1 to −3 were calculated, in a supercell of 48 atoms whose images lie 9.6 Å apart. There, at one mean-value k-point, away from Γ, VASP relaxed 15 defect structures with PBEsol, and then, with r²SCAN, the best at each charge that the defect held. A relaxation stops, often at its first step in the second functional, once it is predicted to gain under 4 meV more in the first or 8 meV in the second, and that gain is counted. One that runs out of steps may have up to 50 meV left. The size correction (after Kumagai and Oba) uses a static permittivity of 12.0 to 12.6 by axis, from our DFT code's perturbation theory with r²SCAN. That functional gives this crystal a direct gap of only 0.21 eV, so the permittivity is a rough one, from a coarse k-mesh that avoids the points of high symmetry.", "VASP then ran DD-RSH-CAM on two of the defect's structures and on the perfect cell, with the atoms held. Those are the states that were stable in r²SCAN or might become so, with any other spin that lay lowest in PBEsol but that neither of the two could hold, and the hybrid hasn't tested any other charge. The valence-band top is the perfect cell's highest level, moved by r²SCAN's step from its k-point to the true top, and the gap of 1.3 eV is DD-RSH-CAM's by our DFT code. DD-RSH-CAM's share of exact exchange falls from 100% at short range to 9% at long range, which is the inverse of the crystal's electronic permittivity, and is half way between at 0.4 Å. In our tests DD-RSH-CAM gives Cu₂O its measured gap, but makes those of CuCl, CuBr and CuI 0.5 to 0.8 eV too wide.", "Where Cu has a partly filled d or f shell, its levels are less sure, since its structures and spins come from semilocal functionals, and a hybrid too can misplace such a shell.", "Only the nearest neighbours are listed, so longer bonds may be left out.", "The remaining notes are on the crystal's structure and ground state.", "r²SCAN puts Cu's and Ag's filled d levels too high, so such a compound's gap is typically 0.6 to 1.1 eV too narrow, and can close."], "caution": "Some of these results are doubtful; see the notes after them.", "values": {"host_band_gap_eV": 1.34, "stable_charges": [0, -1], "transition_levels": [{"charges": "0/-1", "above_valence_band_eV": 0.61, "below_conduction_band_eV": 0.74}]}, "structure": {"cell": {"a": 8.102, "b": 6.891, "c": 6.62}, "sites": [["Cu", "4b", 0.2486, 0.1723, 0], ["Cd", "2a", 0, 0.3446, 0.4961], ["Ge", "2a", 0, 0.6745, 0.995], ["Se", "2a", 0, 0.3389, 0.8984], ["Se", "2a", 0, 0.7048, 0.3575], ["Se", "4b", 0.2336, 0.8463, 0.8627]], "relaxed_in": "r²SCAN", "starting_structure": "a calculated one from the Open Quantum Materials Database"}, "ground_state": {"method": "r²SCAN", "program": "our DFT code", "energy_above_hull_meV_per_atom": 6, "magnetic_order": "none"}, "notes_on_the_results": {"notes": ["Those differ slightly, which adds to the error of any difference between the runs, and can by itself fail a check.", "As the Fermi level rises through the gap, the defect's charge goes from 0 to −1. (0/−1) lies 0.61 eV above the valence-band top and 0.74 eV below the conduction-band bottom. No positive state was found to be stable in the gap.", "Counting from the valence-band top, the study from r²SCAN's energies, in HSE06's gap of 0.9 eV, has (0/−1) shallow, about 0.05 eV from the valence-band top by a hydrogen-like model.", "At a charge of −1, it has 4 Se at 2.43 to 2.48 Å, where Cd had 4 Se at 2.65 to 2.68 Å. At a charge of 0, with one unpaired electron and 90% of the atoms' spin on one Cu, it has 4 Se at 2.42 to 2.47 Å, where Cd had 4 Se at 2.65 to 2.68 Å.", "Another form of this crystal is 3 meV per atom lower, so this one may be unstable to a distortion that this supercell can't hold."], "on_the_method": {"known_error": "This sort of defect wasn't checked systematically, but donors' levels deeper than 0.1 eV were 0.4 eV from measured ones on average, and anion vacancies' 0.2 eV."}}, "run_times": {"this_property": ["Our DFT code, r²SCAN DFPT permittivity and Born charges with their ground state (16 atoms, 120 k-points, 720-point k-mesh for the density and further k-points of its own for the field's response): 4.2 min on 16 vCPUs (AMD EPYC).", "Our DFT code, RPA@r²SCAN dielectric matrix at one q-point with its ground state (16 atoms, 2 k-points, 1,542 empty bands, 150 eV screening cutoff): 69 s on 16 vCPUs (Intel Xeon).", "Our DFT code, DD-RSH-CAM single point (16 atoms, 54 k-points): 7.9 min on 16 vCPUs (Intel Xeon).", "Our DFT code, r²SCAN single point (16 atoms, 36 k-points): 26 s on 4 vCPUs (AMD EPYC).", "Our DFT code, HSE06 single point, 2 runs (16 atoms, 54 k-points): 4.3 to 4.7 min each on 16 vCPUs (AMD EPYC).", "Our DFT code, HSE06 single point with band energies (16 atoms, 54 k-points, bands at 4 k-points): 7.3 min on 16 vCPUs (AMD EPYC).", "Our DFT code, r²SCAN single point with band energies (16 atoms, 54 k-points, bands at 4 k-points): 33 s on 4 vCPUs (AMD EPYC).", "Our DFT code, r²SCAN DFPT permittivity and Born charges with their ground state (16 atoms, 36 k-points): 11 min on 16 vCPUs (AMD EPYC).", "Our DFT code, r²SCAN DFPT Γ-point phonons with their ground state (16 atoms, 36 k-points): 98 min on 16 vCPUs (AMD EPYC).", "pydefect, finite-size charge corrections, 15 runs: 2 to 3 s each on 4 vCPUs (AMD EPYC), summing to 37 s.", "Its runs, timed or not, include those on the perfect crystal, and the semilocal search for the defect's structures."]}}